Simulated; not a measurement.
{"formula": "Y2O3", "space_group": "P-3m1", "property": "point defect", "of": {"defect": "Ca on Y's site"}, "method": {"name": "r²SCAN supercell at one k-point, searched from several starting structures in PBEsol, corrected for its size, and set against HSE06's band edges", "program": "VASP 6.6.1, with our DFT code for the band edges and the permittivity, and pydefect 0.10.1 for the correction", "known_error": "Twenty-four acceptors' levels were 0.26 eV from measured ones on average, and mostly too deep; formation energies were 0.5 eV off for Schottky and Frenkel pairs, nearly all in halides, and a like calculation of neutral oxygen vacancies was 0.8 eV off."}, "notes": ["Charges from +1 to −1 were calculated, in a supercell of 70 atoms whose images lie 9.7 Å apart. There, at one mean-value k-point, away from Γ, VASP relaxed eight defect structures with PBEsol, and then, with r²SCAN, the best at each charge that the defect held. A relaxation stops, often at its first step in the second functional, once it is predicted to gain under 4 meV more in the first or 8 meV in the second, and that gain is counted. One that runs out of steps may have up to 50 meV left. The size correction (after Kumagai and Oba) uses a static permittivity of 18.7 to 19.1 by axis.", "Only the nearest neighbours are listed, so longer bonds may be left out.", "The remaining notes are on the crystal's structure and ground state.", "The gap in r²SCAN is typically 20 to 30% too narrow, by our tests."], "caution": "Some of these results are doubtful; see the notes after them.", "structure": {"cell": {"a": 3.656, "c": 5.847}, "sites": [["Y", "2d", "1/3", "2/3", 0.2492], ["O", "1a", 0, 0, 0], ["O", "2d", "1/3", "2/3", 0.6467]], "relaxed_in": "r²SCAN", "starting_structure": "a calculated one from the Open Quantum Materials Database"}, "values": {"stable_charges": null, "transition_levels": null}, "ground_state": {"method": "r²SCAN", "program": "our DFT code", "energy_above_hull_meV_per_atom": 55, "magnetic_order": "none"}, "notes_on_the_results": {"notes": ["The band edges are HSE06's, by our DFT code, 5.7 eV apart. Aligned by the mean electrostatic potential, HSE06's valence-band top lies 0.73 eV below r²SCAN's, and its conduction-band bottom 0.32 eV above r²SCAN's, whose gap is 4.69 eV with the supercell's settings. Unless it is said below, a deep level stays put while those edges move, so its depth changes by that edge's shift.", "The defect's levels aren't settled, since at a charge of +1 the whole cell rearranged. Started from the same rearrangement, the perfect supercell gains nothing that matters in PBEsol, so the rearrangement is the defect's own, and reaches too far for this cell.", "The study goes on without counting those runs of the defect, so none of the numbers below is settled. That leaves no calculated state at a charge of +1, though one there may be stable. It may lie far lower, so any formation energy below may be far too high, and any charge beyond those that were calculated is a guess. As the Fermi level rises through the gap, the defect's charge goes from 0 to −1. (0/−1) lies 0.76 eV above the valence-band top and 4.99 eV below the conduction-band bottom: its hole traps itself on a single O (one with 1 Ca and 3 Y neighbours). That comes from the closed shell's own orbital, counted from the band edge, which avoids the self-interaction that spreads such a carrier. This level moves with that edge, so HSE06's shift is no part of its depth.", "At a charge of −1, it has 7 O at 2.24 to 2.69 Å, where Y had 7 O at 2.20 to 2.56 Å. At a charge of 0 the defect has the trapped hole. 58% of its orbital is on one O. The O's 3 bonds to Y, of 2.17 Å, lengthen by 0.07 Å, and its bond to Ca, of 2.42 Å, lengthens by 0.28 Å.", "Formation energy, not settled: −0.16 eV with the Fermi level in mid-gap (1.96 eV at the valence-band top and −3.03 eV at the conduction-band bottom), under the conditions of growth that favour the defect most, with chemical potentials, counted from the elements at 0 K, of −5.66 eV for Ca and −7.89 eV for Y, in equilibrium with solid CaY₁₅O₂₄ (structure by analogy). Where the energy is below zero, the defect would form until it had moved the Fermi level.", "At a charge of 0 the defect can capture an electron from the conduction-band bottom, which frees 4.99 eV. Its luminescence isn't settled, since its levels aren't, so these numbers are only for information. The atoms then move, by 2.4 amu^½ Å in mass-weighted distance, and give 1.05 eV to phonons, so the emission peaks at 3.93 eV. Of that relaxation, 0.37 eV is the correction for the cell's size, mostly for the ions' polarisation beyond it. The motion and its forces are only those within the cell. By the forces that set off that motion, the phonons' mean energy is 48 meV, and so the Huang–Rhys factor is 22. That makes the band 0.53 eV wide at half its height in the cold, and 0.62 eV at 300 K. The two states' parabolas cross 3.7 eV up, which is the classical barrier to capture without light. Any error in HSE06's gap passes into these energies.", "At a charge of +1 at least one starting structure didn't settle, or rearranged the whole cell, and is left out.", "These further numbers aren't settled. A state at a charge of +1 isn't counted, since the whole cell rearranged. If it is counted, then by r²SCAN's own states, at +1 and −1, without the trapped one, (+1/−1) lies 0.76 eV above the valence-band top.", "The remaining notes are on the crystal's structure and ground state.", "The crystal lies 55 meV per atom above another structure of this formula, a measured one (COD 1513300) in space group Ia-3."]}, "run_times": {"this_property": ["Our DFT code, r²SCAN single point (5 atoms, 196 k-points): 2 s on 4 vCPUs (AMD EPYC 9R45).", "Our DFT code, HSE06 single point with band energies (5 atoms, 100 k-points, bands at 2 k-points): 12 s on 16 vCPUs (AMD EPYC).", "Our DFT code, r²SCAN single point with band energies (5 atoms, 320 k-points, bands at 4 k-points): 6 s on 4 vCPUs (AMD EPYC).", "Our DFT code, r²SCAN DFPT Γ-point phonons, permittivity and Born charges with their ground state (5 atoms, 196 k-points, further k-points of its own for the field's response): 24 s on 4 vCPUs (Intel Xeon Platinum 8175M).", "pydefect, finite-size charge corrections, 16 runs: 2 to 6 s each on 4 vCPUs, summing to 56 s.", "Its runs, timed or not, include those on the perfect crystal, and any on an element, but not those behind its hull of competing phases."]}}